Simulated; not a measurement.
{"formula": "AgTaS3", "space_group": "Cmcm", "property": "surface energy and work function", "of": {"face": "(0 2 1)", "termination": "half a plane of Ag, with S at 0.43 Å beneath it as cut"}, "method": {"name": "r²SCAN on a slab", "program": "dft"}, "notes": ["The cut leaves half of one plane on each side, and a face that ends in a whole plane can have very different values.", "The cut breaks 11.2 Ta–S (2.53 Å) and 8.4 Ag–S (2.44 to 3.03 Å) bonds per nm², besides 5.6 S–S (2.79 Å) contacts, for the two new faces together.", "The slab is bare and stoichiometric. A learned potential (PET-OMat) chose its cut and starting positions, from which r²SCAN relaxed it.", "The values leave out spin–orbit coupling.", "The remaining notes are on the crystal's structure and ground state.", "A real form can lie above another if it is made at high pressure or temperature. DFT can also misrank two forms, as r²SCAN puts rutile above anatase, and hcp Co above bcc.", "r²SCAN puts Cu's and Ag's filled d levels too high, so such a compound's gap is typically 0.6 to 1.1 eV too narrow, and can close."], "caution": "Some of these results are doubtful; see the notes after them.", "values": {"surface_energy_J_per_m2": null, "work_function_eV": null}, "structure": {"cell": {"a": 3.387, "b": 14.139, "c": 7.781}, "sites": [["Ag", "4a", 0, 0, 0], ["Ta", "4c", 0, 0.2627, 0.25], ["S", "4c", 0, 0.8962, 0.25], ["S", "8f", 0, 0.3266, 0.5707]], "relaxed_in": "r²SCAN", "starting_structure": "a measured one from the Crystallography Open Database", "slab": {"atoms": 60, "thickness_A": 15.7, "surface_cell": {"a": 6.77, "b": 10.65, "gamma": 80.8}}}, "ground_state": {"method": "r²SCAN", "program": "dft", "energy_above_hull_meV_per_atom": 11, "magnetic_order": "none"}, "notes_on_the_results": {"notes": ["More than 3.5 Å below the face, neighbouring atoms move 0.6 Å against each other as the slab relaxes, so it may no longer be a piece of this crystal. So its figures are unreliable, and none is given as a value.", "The remaining notes are on the crystal's structure and ground state.", "The crystal lies 11 meV per atom above another structure of this formula, one from our own calculations in space group P-1."], "on_the_method": {"known_error": "None applies, since it gives no value."}}, "run_times": {"this_property": ["The learned potential PET-OMat, first guess at the structure, which DFT may not use (10 atoms): 9 s on 4 vCPUs (AMD EPYC).", "The learned potential PET-OMat, screening and relaxations of candidate slabs, 3 runs (at most 112 atoms): from 80 s (1 face) to 5.7 min (14 faces) on 16 vCPUs, summing to 8.9 min.", "r²SCAN relaxation in a fixed cell, 3 runs (cell with vacuum): from 52 s (40 atoms, 33 k-points, 6 steps) to 2.4 min (60 atoms, 24 k-points, 8 steps) on 16 vCPUs (AMD EPYC), summing to 4.4 min.", "r²SCAN single point, 6 runs: from 24 s (20 atoms, 576 k-points) to 1.7 min (60 atoms, 48 k-points, cell with vacuum) on 16 vCPUs (AMD EPYC), summing to 5.9 min.", "r²SCAN single point with band energies, 2 runs (40 atoms, 64 k-points, cell with vacuum): 74 s (bands at 20 k-points) and 77 s (bands at 23 k-points) on 16 vCPUs (AMD EPYC).", "Together these used 5.8 vCPU-hours.", "These runs were for 3 cuts of its faces together."]}}